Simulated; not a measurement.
{"formula": "Na2AuBi", "space_group": "Cmcm", "property": "lattice thermal conductivity", "of": {"temperature_K": 600}, "method": {"name": "the phonons' Boltzmann equation with three-phonon, four-phonon and isotope scattering, and wave-like tunnelling between branches, on forces from r²SCAN+rVV10", "program": "The DFT code, phono3py 4.13 and FourPhonon 1.3, with our own scripts for the force constants", "known_error": "In our tests near 300 K, some in PBEsol, crystals that were too anharmonic for this method or had imaginary modes came out at 0.3 to 4 times the measured value."}, "notes": ["The crystal is taken as perfectly ordered, and any mixing of its elements on one kind of site, as in a solid solution, would usually lower the conductivity, and greatly if their masses differ widely.", "Wavevectors q are in the reciprocal axes of the conventional cell.", "The vibrations are calculated without spin–orbit coupling, which can shift them with such heavy atoms.", "The remaining notes are on the crystal's structure and ground state.", "The ground state's two gaps alone don't show whether spin–orbit coupling has inverted the bands.", "Without spin–orbit coupling, the gap in r²SCAN+rVV10 of a compound of Pb, Bi or Po can be far wider than the real one, as it is in PbTe and Bi₂Te₃.", "With spin–orbit coupling a gap in r²SCAN+rVV10 is usually too narrow, unless the bands are inverted, so it needn't be nearer the real one than the gap without."], "caution": "Some of these results are doubtful; see the notes after them.", "values": {"conductivity_W_per_m_K": null}, "structure": {"cell": {"a": 9.35, "b": 7.644, "c": 5.822}, "sites": [["Na", "8g", 0.1798, 0.3265, 0.25], ["Au", "4a", 0, 0, 0], ["Bi", "4c", 0, 0.6913, 0.25]], "relaxed_in": "r²SCAN+rVV10", "starting_structure": "a calculated one from the Materials Project"}, "ground_state": {"method": "r²SCAN+rVV10", "program": "dft", "energy_above_hull_meV_per_atom": 0, "magnetic_order": "none"}, "notes_on_the_results": {"notes": ["The conductivity isn't settled, since in displacements as large as thermal motion's at 600 K the cubic forces are 40.3% of the harmonic ones, and we trust force constants of the lattice at rest only up to 30%. The fitted force constants give no imaginary phonon.", "Its phonons' widths are on average 25.0% of their frequencies, counting none as over 100%, where we trust this perturbation theory only up to 8%. Without four-phonon scattering, whose calculated rates are unsure once they are so high, the mean width would be 14.1%. The solution itself came to 0.32 W/(m K), as a mean over directions. That and the figures below may be far off, and count as no values. In our tests, crystals that were too anharmonic mostly came out at 0.4 to 0.9 times their measured conductivities, but CuI at 4 times. The force constants were fitted to the forces in 140 randomly displaced supercells, with Born charges found by perturbation theory with r²SCAN.", "By direction, the solution came to 0.29 W/(m K) along a, 0.28 along b and 0.40 along c.", "The heat capacity is 1.58 MJ/(m³ K). In displacements as large as classical thermal motion's, the cubic forces are 40% of the harmonic ones. The strongest bonds set that figure, which says little of a loosely held atom. Over all the modes, most of which carry little heat, the phonons' widths are on average 25.0% of their frequencies, and would be 14.1% without four-phonon scattering. Four-phonon collisions make 42% of the scattering of those that carry the heat.", "Half of the heat is carried by phonons below 20 cm⁻¹, and nine tenths below 125, in a spectrum that reaches 199. Half is carried by free paths of over 4.8 nm, in modes that hold 0.59% of the heat capacity. Half is carried by phonons that are faster than 1.2 km/s, and half by those that live longer than 3.8 ps. These medians follow whichever modes still carry the heat, so more scattering can raise them.", "By frequency, in steps of 20 cm⁻¹ from zero, the shares of the heat are 50, 23, 7, 3, 3, 3, 5 and 5%, with 1% above 160. By branch, counted from the lowest at each wavevector, the first 6 carry 24, 31, 15, 2, 2 and 3%, and the other 18 together 22%.", "These are the 8 modes with the largest shares of the heat on this mesh of 1,386 wavevectors, each with its number of equivalent wavevectors, its frequency, speed and lifetime, and their joint share: branch 2 at q = (0, 1/9, 0), ×2, 8 cm⁻¹, 1.6 km/s, 58 ps, 3.9%; branch 2 at q = (1/7, 1/9, 1/11), ×8, 14 cm⁻¹, 1.8 km/s, 14 ps, 3.6%; branch 3 at q = (1/7, 0, 0), ×2, 13 cm⁻¹, 2.5 km/s, 20 ps, 3.3%; branch 2 at q = (0, 0, 1/11), ×2, 8 cm⁻¹, 1.6 km/s, 48 ps, 3.2%; branch 2 at q = (1/7, 0, 0), ×2, 6 cm⁻¹, 1.2 km/s, 59 ps, 2.5%; branch 1 at q = (1/7, 1/9, 0), ×4, 10 cm⁻¹, 1.4 km/s, 26 ps, 2.4%; branch 2 at q = (1/7, 1/9, 0), ×4, 12 cm⁻¹, 1.6 km/s, 18 ps, 1.9%; branch 1 at q = (1/7, 0, 1/11), ×4, 10 cm⁻¹, 1.4 km/s, 19 ps, 1.8%. The modes nearest Γ also stand for the longer waves that the mesh misses, so their shares, and those of the lowest frequencies, depend on the mesh. The four-phonon rates are sampled at random, so the lifetime and share of a mode that is scattered mostly that way can be far off.", "It would be 58% higher without four-phonon scattering, the same with one isotope of each element, and the same by relaxation times, which treat every collision as resisting the flow. Tunnelling between modes gives 38% of it, or 0.12 W/(m K), which is left out of the shares of the heat above. Our own correction for the longest sound waves, which phono3py's mesh samples poorly, gives 9% of the conductivity. In grains of 100 nm, whose walls scatter every phonon, it is 0.29 W/(m K), or 91% as much. That includes 0.12 W/(m K) of tunnelling, which was calculated again with the walls' scattering added to the modes' widths. Of the heat in those grains, tunnelling aside, half is carried below 23 cm⁻¹ and nine tenths below 131, and the lowest three branches carry 65%. With tunnelling, the conductivity within such a grain is 0.26 W/(m K) along a, 0.25 along b and 0.37 along c. Tunnelling isn't calculated again for the mean values without four-phonon scattering and with one isotope of each element, but is held at 0.12 W/(m K).", "By the fitted force constants, the lowest optical mode at Γ is 34 cm⁻¹, moving the atoms mostly along a, with 98% of its kinetic energy on Au; and the lowest mode of the waves that double the cell, at q = (1/2, 1/2, 0), is 16 cm⁻¹, moving the atoms mostly along a, with 90% of its kinetic energy on Au. Under 40 cm⁻¹ the fit can be off by tens of cm⁻¹, and can hide a weak instability. A mode can be low because its atoms are heavy, so these shares needn't show which atom is held most loosely.", "At 600 K its phonons are strongly damped. Heat then also shifts their frequencies, which is left out, and can change the value by a third or more.", "A separate calculation of its harmonic spectrum, by frozen waves, found no imaginary mode at its own wavevectors.", "The remaining notes are on the crystal's structure and ground state.", "Learned potentials relaxed some other structures of this formula and put them higher, and DFT didn't calculate them, so one may still be lower."]}, "run_times": {"this_property": ["Drawing of randomly displaced supercells: 1 s on 4 vCPUs (AMD EPYC).", "r²SCAN+rVV10 single point, 96 runs: from 8 s (32 atoms, 2×2×2 k-mesh) to 18 s (40 atoms, 16 k-points) on 16 vCPUs (AMD EPYC), summing to 18 min.", "r²SCAN+rVV10 single point, 48 runs: from 13 s (24 atoms, 2×2×2 k-mesh) to 27 s (32 atoms, 6 k-points) on 4 vCPUs (AMD EPYC), summing to 16 min.", "r²SCAN DFPT permittivity and Born charges with their ground state (8 atoms, 180 k-points, 2,880-point k-mesh for the density and further k-points of its own for the field's response): 2.2 min on 16 vCPUs (AMD EPYC).", "phono3py and FourPhonon, phonon Boltzmann transport with three-phonon scattering and randomly sampled four-phonon processes, after a fit of force constants to given forces (8 atoms, 1,386 three-phonon q-points): 4.4 min on 16 vCPUs (AMD EPYC).", "Together these used 7.6 vCPU-hours."]}}